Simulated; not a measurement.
{"formula": "Li3BN2", "space_group": "P4_2/mnm", "property": "Seebeck coefficient against doping and temperature", "of": {"carriers": "electrons"}, "method": {"name": "Boltzmann equation at a constant relaxation time, on r²SCAN's bands with spin–orbit coupling", "program": "The DFT code and BoltzTraP2 26.3.1", "known_error": "In our only tests with gaps over 1 eV in r²SCAN, on three oxides and TiCoSb, whose gaps reach 2.2 eV, it fell short of all 14 measured coefficients, typically by a third."}, "notes": ["BoltzTraP2 interpolated the bands from 195 k-points that symmetry leaves distinct, and misses further points near the edges by about 1 meV.", "Each mass is that of one parabolic band with as many electrons and the same conductivity or Seebeck coefficient.", "The values without an axis are for grains of all orientations side by side.", "While one sign of carrier conducts, the coefficient depends on how the relaxation time changes with energy, and not on its length. The second set of values has scattering in proportion to the density of states, which in doped crystals missed measurements by more, nearly always falling short, and sometimes had the wrong sign.", "Doping only moves the Fermi level in the static crystal's bands, which is crude at 10²¹ per cm³. Phonon drag and polarons are left out, and whether the crystal can be so doped or so heated isn't calculated.", "The remaining notes are on the crystal's structure and ground state.", "The gap in r²SCAN is typically 20 to 30% too narrow, by our tests."], "caution": "Some of these results are doubtful; see the notes after them.", "values": {"net_doping_per_cm3": [1e+18, 1e+19, 1e+20, 1e+21], "seebeck_coefficient_microvolt_per_K": {"300 K": [-557, -360, -173, -48], "600 K": [-645, -447, -253, -93], "900 K": [-698, -500, -305, -131]}, "seebeck_coefficient_with_scattering_by_density_of_states_microvolt_per_K": {"300 K": [-509, -314, -140, -25], "600 K": [-606, -408, -218, -59], "900 K": [-656, -458, -263, -91]}, "seebeck_coefficient_by_axis_microvolt_per_K": {"a": {"300 K": [-551, -354, -168, -54], "600 K": [-647, -449, -257, -103], "900 K": [-706, -508, -314, -141]}, "c": {"300 K": [-565, -368, -179, -38], "600 K": [-642, -444, -248, -78], "900 K": [-687, -489, -292, -114]}}, "conductivity_over_relaxation_time_1e18_per_ohm_m_s": {"300 K": [0.038, 0.38, 3.6, 33], "600 K": [0.035, 0.35, 3.4, 33], "900 K": [0.034, 0.34, 3.4, 33]}, "conductivity_over_relaxation_time_by_axis_1e18_per_ohm_m_s": {"a": {"300 K": [0.033, 0.33, 3.0, 29], "600 K": [0.03, 0.3, 2.9, 30], "900 K": [0.03, 0.3, 3.0, 31]}, "c": {"300 K": [0.048, 0.47, 4.7, 41], "600 K": [0.045, 0.45, 4.5, 39], "900 K": [0.043, 0.43, 4.2, 38]}}, "fermi_level_above_the_conduction_band_bottom_eV": {"300 K": [-0.1, -0.04, 0.03, 0.21], "600 K": [-0.26, -0.14, -0.01, 0.21], "900 K": [-0.44, -0.26, -0.08, 0.19]}, "conductivity_mass_in_electron_masses": {"300 K": [0.75, 0.75, 0.78, 0.85], "600 K": [0.81, 0.81, 0.82, 0.85], "900 K": [0.83, 0.83, 0.83, 0.85]}, "seebeck_mass_in_electron_masses": {"300 K": [1.6, 1.6, 1.6, 1.6], "600 K": [1.6, 1.6, 1.6, 1.7], "900 K": [1.6, 1.6, 1.6, 1.7]}, "highest_power_factor_over_relaxation_time_1e10_W_per_m_K2_s": {"300 K": 11, "600 K": 29, "900 K": 57}, "doping_at_that_power_factor_per_cm3": {"300 K": 1e+20, "600 K": 5e+20, "900 K": 1e+21}, "seebeck_coefficient_at_that_power_factor_microvolt_per_K": {"300 K": -146, "600 K": -132, "900 K": -131}, "gap_of_these_bands_eV": 4.02}, "structure": {"cell": {"a": 4.631, "c": 5.183}, "sites": [["Li", "2a", 0, 0, 0], ["Li", "4d", 0, 0.5, 0.25], ["B", "2b", 0, 0, 0.5], ["N", "4f", 0.2956, 0.2956, 0]], "relaxed_in": "r²SCAN", "starting_structure": "a measured one from the Crystallography Open Database"}, "ground_state": {"method": "r²SCAN", "program": "dft", "energy_above_hull_meV_per_atom": 0, "magnetic_order": "none"}, "notes_on_the_results": {"notes": ["The bands have a gap of 4.02 eV, against a gap of 4.02 eV without spin–orbit coupling.", "Within 0.3 eV of their bottom, the conduction bands have minima at a point near k = (0.1, 0.1, 0) (4 valleys) and at Γ (one valley, 0.23 eV higher). Here k is in the reciprocal axes of the conventional cell. Valleys with a barrier of under 15 meV between them count as one.", "The highest power factor is sought among the dopings of 10¹⁷ to 10²¹ per cm³ that give the coefficient the carriers' own sign, and leave the Fermi level within 0.5 eV of the gap. At 900 K it is still rising at one of those limits."]}, "run_times": {"this_property": ["r²SCAN+SOC single point with band energies, 3 runs (12 atoms, 5×5×5 k-mesh): from 4 s (bands at 45 k-points) to 12 s (bands at 123 k-points) on 16 vCPUs, summing to 23 s.", "BoltzTraP2, band interpolation and Boltzmann transport (12 atoms, 8 bands, 195 irreducible k-points): 5 s on 4 vCPUs (AMD EPYC).", "BoltzTraP2, band interpolation and search for valleys (12 atoms, 8 bands, 195 irreducible k-points): 3 s on 4 vCPUs (AMD EPYC).", "Together these used 6.7 vCPU-minutes."]}}